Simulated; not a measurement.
{"formula": "La2O3", "space_group": "P-3m1", "property": "relaxed structure and ground state", "method": {"name": "rVV10", "program": "VASP 6.6.1", "in_general": "The crystal is relaxed with density functional theory in VASP, a plane-wave PAW code, using rVV10, a nonlocal van der Waals functional, with spin. DFT starts from a learned potential's guess (PET-MAD or PET-OMat) where that lies near the starting structure, and from the starting structure too where the guess goes far. A few collinear magnetic orders are tried wherever a moment survives, and the relaxation keeps the starting symmetry unless such an order lowers it. All this is at 0 K, for perfectly ordered crystals, without zero-point energy, spin–orbit coupling or a Hubbard U. VASP gives the energies, forces and stresses, and our own optimiser moves the atoms and the cell, with the stress corrected for the finite cutoff."}, "values": {"volume_Å3_per_atom": 16.85, "density_g_per_cm3": 6.42, "formation_energy_eV_per_atom": -3.626, "band_gap_eV": 3.73, "least_direct_gap_eV": 3.83, "magnetic_order": "none"}, "structure": {"cell": {"a": 3.961, "c": 6.199}, "sites": [["La", "2d", "1/3", "2/3", 0.2462], ["O", "1a", 0, 0, 0], ["O", "2d", "1/3", "2/3", 0.646]], "relaxed_in": "rVV10", "starting_structure": "a calculated one from the Materials Project", "before_relaxation": {"space_group": "P-3m1", "cell": {"a": 3.931, "c": 6.112}, "sites": [["La", "2d", "1/3", "2/3", 0.2462], ["O", "1a", 0, 0, 0], ["O", "2d", "1/3", "2/3", 0.6459]]}}, "notes_on_the_results": {"notes": ["Relaxed La₂O₃: space group P-3m1, 5 atoms in the primitive cell, 16.85 Å³ per atom, 6.42 g/cm³", "Neighbours: La has 7 O (3 at 2.38, 1 at 2.48 and 3 at 2.75 Å). O1 has 6 La at 2.75 Å. O2 has 4 La (3 at 2.38 and 1 at 2.48 Å). The shortest La–La distance is 3.81 Å.", "Formation energy: −3.626 eV per atom, from double hcp La (space group P6_3/mmc) and O₂ molecules.", "Magnetism: no moments survive from a start with parallel spins.", "Band gap (rVV10): 3.73 eV, indirect, from a point near k = (0.25, 0.25, 0.5) to K. The least direct gap is 3.83 eV, at K. Here k is in the reciprocal axes of the conventional cell."]}, "run_times": {"this_calculation": ["VASP, rVV10 single point, 2 runs (5 atoms): 35 s (288 k-points) and 36 s (75 k-points, spin-polarised, light settings) on 16 vCPUs.", "The learned potential PET-OMat, finite-difference Hessian to precondition DFT's relaxation (5 atoms): 15 s on 4 vCPUs (AMD EPYC).", "VASP, rVV10 relaxation (5 atoms, 75 k-points, 3 steps): 49 s on 16 vCPUs (Intel Xeon).", "VASP, rVV10 single point with band energies (5 atoms, 144 k-points, bands at 199 k-points): 74 s on 16 vCPUs (Intel Xeon).", "Together these used 53 vCPU-minutes."]}}